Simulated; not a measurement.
{"formula": "Rb3IO5", "space_group": "Cmcm", "property": "electric field gradients and quadrupole couplings", "method": {"name": "r²SCAN", "program": "dft", "known_error": "In our tests on 74 crystals, 83 quadrupole couplings of various elements lay typically 10% from the measured ones, and within 25% four times in five, though small ones can be far off."}, "notes": ["The gradients are for atoms at rest. Vzz is the tensor's principal value of largest size. A coupling is the size of eQVzz/h, for the isotope's tabulated quadrupole moment Q (Stone, IAEA, INDC(NDS)-0833, 2021). A site's number counts its element's sites in the structure's order.", "Spin–orbit coupling is left out, which can move the gradients at and beside I. In our tests it moved some heavy elements' by next to nothing, and Bi's in Bi₂Se₃ by over half.", "The remaining notes are on the crystal's structure and ground state.", "The gap in r²SCAN is typically 20 to 30% too narrow, by our tests."], "values": {"sites": {"Rb1": {"Vzz_1e21_V_per_m2": 3.71, "asymmetry": 0.35, "isotope": "87Rb", "quadrupole_coupling_size_MHz": 12.0, "highest_NQR_line_MHz": 6.11}, "Rb2": {"Vzz_1e21_V_per_m2": -1.1, "asymmetry": 0.19, "isotope": "87Rb", "quadrupole_coupling_size_MHz": 3.55, "highest_NQR_line_MHz": 1.79}, "I": {"Vzz_1e21_V_per_m2": -4.43, "asymmetry": 0.62, "Vzz_axis": "along a (towards a neighbouring O)", "isotope": "127I", "quadrupole_coupling_size_MHz": 73.6, "highest_NQR_line_MHz": 20.7}, "O1": {"Vzz_1e21_V_per_m2": 15.5, "asymmetry": 0.51, "isotope": "17O", "quadrupole_coupling_size_MHz": 9.57, "highest_NQR_line_MHz": 2.74}, "O2": {"Vzz_1e21_V_per_m2": 15.6, "asymmetry": 0.59, "isotope": "17O", "quadrupole_coupling_size_MHz": 9.66, "highest_NQR_line_MHz": 2.74}, "O3": {"Vzz_1e21_V_per_m2": 15.8, "asymmetry": 0.07, "isotope": "17O", "quadrupole_coupling_size_MHz": 9.76, "highest_NQR_line_MHz": 2.93}}}, "structure": {"cell": {"a": 9.316, "b": 8.506, "c": 8.829}, "sites": [["Rb", "4c", 0, 0.1969, 0.25], ["Rb", "8e", 0.2679, 0, 0], ["I", "4c", 0, 0.7367, 0.25], ["O", "4c", 0, 0.5214, 0.25], ["O", "8f", 0, 0.164, 0.5661], ["O", "8g", 0.1999, 0.7407, 0.25]], "relaxed_in": "r²SCAN", "starting_structure": "a calculated one from the Materials Project"}, "ground_state": {"method": "r²SCAN", "program": "dft", "energy_above_hull_meV_per_atom": 0, "magnetic_order": "none"}, "notes_on_the_results": {"notes": ["By Löwdin's projections, I's p orbital along the axis of Vzz holds 0.84 electrons, and the two across it 0.88 each on average. These counts move charge from anions to cations, so they compare only between sites with like neighbours, and to about 0.03 electron. In our tests an imbalance of under 0.2 electron followed the gradient poorly.", "The remaining notes are on the crystal's structure and ground state.", "The crystal's relaxation began in space group Pnna with 36 atoms in the primitive cell, and ended within 0.03 Å of the higher symmetry of space group Cmcm."]}, "run_times": {"this_property": ["r²SCAN single point with electric field gradients (18 atoms, 108 k-points): 21 s on 4 vCPUs (AMD EPYC).", "r²SCAN single point (18 atoms, 108 k-points): 30 s on 4 vCPUs (AMD EPYC).", "Together these used 3.4 vCPU-minutes."]}}